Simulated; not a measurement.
{"formula": "Ti2IrPd", "space_group": "P4/mmm", "property": "Mössbauer parameters", "of": {"nucleus": "193Ir"}, "method": {"name": "r²SCAN", "program": "our DFT code", "known_error": "In our tests its isomer shifts missed 7 measured ones by 0.12 mm/s on average, of a range of 2.5, but none was in an alloy."}, "notes": ["The parameters are for atoms at rest. They are calculated with harder PAW data than usual. Velocities are for the γ ray of 73 keV. The splitting has the sign of eQVzz, for the ground level's tabulated quadrupole moment Q of +751 mb (Stone, IAEA, INDC(NDS)-0833, 2021).", "The hyperfine field rests on the calculated magnetic order, leaves out its orbital and dipolar parts, which can be as large, and isn't given as a value. It has hardly been tested at this nucleus, and may be several times off.", "The isomer shift is against Ir metal, from the density at the nucleus by a straight line that is fitted to the measured shifts of 7 sites. So few sites make the known error itself unsure, and five of them are complex ions, which we calculated in salts of our own choice. We have compared this nucleus's splitting with measurement in only one oxide, where they agreed.", "Spin–orbit coupling is left out, which can move the gradients at and beside Ir. In our tests it moved some heavy elements' by next to nothing, and Bi's in Bi₂Se₃ by over half.", "The gradients are those of the magnetic state, whose order, uneven filling of the orbitals or slight distortion can give a site a gradient or an asymmetry that the structure's symmetry forbids.", "In our repeats, our DFT code's and VASP's largest splittings of this nucleus differed by over a quarter in 8 of 34 crystals."], "caution": "The crystal's structure or ground state is in some doubt; see the notes after the results.", "structure": {"cell": {"a": 2.874, "c": 7.363}, "sites": [["Ti", "2g", 0, 0, 0.2379], ["Ir", "1c", 0.5, 0.5, 0], ["Pd", "1d", 0.5, 0.5, 0.5]], "relaxed_in": "r²SCAN", "starting_structure": "a calculated one from the Alexandria database"}, "values": {"sites": {"Ir": {"isomer_shift_mm_per_s": 1.46, "contact_hyperfine_field_T": null}}}, "ground_state": {"method": "r²SCAN", "program": "our DFT code", "energy_above_hull_meV_per_atom": 17, "magnetic_order": "antiferromagnetic"}, "notes_on_the_results": {"notes": ["At Ir the calculation gives a contact hyperfine field of zero.", "By Löwdin's projections, Ir's d orbitals hold 7.96 electrons, and dxy + dx²−y² − (dxz + dyz)/2 − dz² is −0.03, with z along the axis of Vzz. These counts move charge from anions to cations, so they compare only between sites with like neighbours, and to about 0.03 electron. A positive imbalance makes Vzz more positive, but uneven p orbitals, which aren't counted, often outweigh it.", "The remaining notes are on the crystal's structure and ground state.", "DFT often gives a metal weak moments that the real one lacks, so this one's may not be real."]}, "run_times": {"this_property": ["Our DFT code, r²SCAN single point with electric field gradients, 2 runs (4 atoms, spin-polarised, 800 eV cutoff): 2.2 min (6,272 k-points) and 4.4 min (16,820 k-points) on 16 vCPUs (AMD EPYC).", "Our DFT code, r²SCAN single point (4 atoms, 3,468 k-points, spin-polarised): 2.6 min on 4 vCPUs (AMD EPYC).", "Together these used 1.9 vCPU-hours."]}}